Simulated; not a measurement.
{"formula": "Y2ZrRu3", "space_group": "Cmmm", "property": "Bader charges", "method": {"name": "r²SCAN, with Bader's analysis of the density", "program": "our DFT code", "known_error": "In our tests on over 100 crystals, our DFT code's and VASP's mean charges of an element differed by 0.01 e in the median, and by about 0.3 e at most, in perchlorates, where our DFT code's match a calculation with all the electrons."}, "notes": ["Sites are numbered by element in the order of the structure's list, and are given only where an element's atoms differ by 0.05 e or more.", "A Bader charge is not an oxidation state: in a salt it's usually smaller, and in an alloy it also counts how the atoms share the space.", "Our own script averages the atoms' charges, and gives any maximum of the density on a bond between two like atoms of a non-metal or metalloid to those atoms.", "Electrons between the atoms, as in an electride, count as an atom's unless the density has a maximum there."], "values": {"mean_charges_e": {"Y": 1.51, "Zr": 1.51, "Ru": -1.51}, "charges_of_unlike_sites_e": {"Ru1": -1.55, "Ru2": -1.49}, "mean_basin_volumes_Å3": {"Y": 14.1, "Zr": 13.6, "Ru": 23.5}}, "structure": {"cell": {"a": 4.72, "b": 14.158, "c": 6.726}, "sites": [["Y", "2a", 0, 0, 0], ["Y", "2d", 0, 0, 0.5], ["Y", "4i", 0, 0.3336, 0], ["Zr", "4j", 0, 0.3323, 0.5], ["Ru", "4l", 0, 0.5, 0.2613], ["Ru", "8n", 0, 0.171, 0.2661]], "relaxed_in": "r²SCAN", "starting_structure": "a calculated one from the Alexandria database"}, "ground_state": {"method": "r²SCAN", "program": "our DFT code", "energy_above_hull_meV_per_atom": 19, "magnetic_order": "none"}, "run_times": {"this_property": ["Our DFT code, r²SCAN single point with Bader charges (12 atoms, 384 k-points): 66 s on 4 vCPUs (Intel Xeon)."]}}